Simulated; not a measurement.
{"formula": "LiInSiF6", "space_group": "P312", "property": "orbital make-up of the electronic states", "method": {"name": "r²SCAN, with Löwdin's projections of the states", "program": "our DFT code", "known_error": "In our tests on 61 crystals, our DFT code and VASP agreed within 0.05 eV on a centre and 1 point on a share nine times in ten, but another choice of orbitals often changes a share by 10 to 60% of itself, and typically moves a centre by 0.1 eV, or by 0.3 for an early metal's d and 0.7 for a metal's p."}, "notes": ["Our DFT code projects the states on free atoms' orbitals, made orthogonal by Löwdin's method, and our own script averages over energy, so counts and shares are approximate.", "A shell's centre is the mean energy of the middle 80% of its filled states, over all its element's atoms, and its marks are the means around their 10% and 90% points. Its count includes its share of the bonds, so a formally empty shell has one too.", "What a shell has below the lowest energy that is counted, as in the 2s bands of N, O and F, is left out, so its count can be short.", "Energies are from the valence-band top, and states are counted down to −12 eV, or −17 for In 5s. A shell may have gaps between its marks, so its centre is a mean and needn't be a level. Weight in a distant band can pull a mark far out, and the centre too.", "The shares of the highest filled and the lowest empty state are means over any states that are degenerate with them. Those within 0.3 eV can differ, since a flatter band nearby can outweigh that state.", "The rest of the states lies in shells that aren't named, such as most elements' outer s, or in no orbital, as between the atoms. Most metals' empty p shells aren't projected on, so their neighbours' counts and shares take in part of that weight.", "These states are calculated without spin–orbit coupling, which would split In 5p.", "The remaining notes are on the crystal's structure and ground state.", "The gap of a halide in r²SCAN is typically 25 to 35% too narrow, by our tests."], "structure": {"cell": {"a": 4.987, "c": 6.007}, "sites": [["Li", "1a", 0, 0, 0], ["In", "1d", "1/3", "2/3", 0.5], ["Si", "1e", "2/3", "1/3", 0], ["F", "6l", 0.3799, 0.0628, 0.838]], "relaxed_in": "r²SCAN", "starting_structure": "a calculated one from the Alexandria database"}, "values": {"filled_shells": {"In 5s": {"electrons_per_atom": 1.9, "centre_eV": -0.74, "lower_mark_eV": -4.7, "upper_mark_eV": -0.2}, "In 5p": {"electrons_per_atom": 0.3, "centre_eV": -4.75, "lower_mark_eV": -6.9, "upper_mark_eV": -2.9}, "Si 3p": {"electrons_per_atom": 0.7, "centre_eV": -6.56, "lower_mark_eV": -6.8, "upper_mark_eV": -5.3}, "F 2p": {"electrons_per_atom": 5.6, "centre_eV": -4.46, "lower_mark_eV": -6.9, "upper_mark_eV": -2.9}}, "shares_within_0.3_eV_of_the_valence_band_top_percent": {"In 5s": 78, "F 2p": 18, "Si 3p": 1, "In 5p": 1, "the rest": 2}, "shares_within_0.3_eV_of_the_conduction_band_bottom_percent": {"In 5p": 88, "F 2p": 5, "the rest": 7}, "shares_of_the_highest_filled_state_percent": {"In 5s": 78, "F 2p": 21, "the rest": 1}, "shares_of_the_lowest_empty_state_percent": {"In 5p": 87, "F 2p": 4, "the rest": 8}}, "ground_state": {"method": "r²SCAN", "program": "our DFT code", "energy_above_hull_meV_per_atom": 23, "magnetic_order": "none"}, "run_times": {"this_property": ["Our DFT code, r²SCAN single point with density of states (9 atoms, 144 k-points, 1,521-point k-mesh for the density of states): 16 s on 16 vCPUs (Intel Xeon)."]}}